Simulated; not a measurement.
{"formula": "FrNiCoF6", "space_group": "Imma", "property": "lattice thermal conductivity", "of": {"temperature_K": 300}, "method": {"name": "the phonons' Boltzmann equation with three-phonon, four-phonon and isotope scattering but none by spins, and wave-like tunnelling between branches, on forces from r²SCAN+U", "program": "The DFT code, phono3py 4.13 and FourPhonon 1.3, with our own scripts for the force constants"}, "notes": ["The crystal is taken as perfectly ordered, and any mixing of its elements on one kind of site, as in a solid solution, would usually lower the conductivity, and greatly if their masses differ widely.", "The conductivity is a mean over directions, for the perfect lattice as it is at 0 K, whether or not that survives to this temperature.", "The force constants were fitted to the forces in 76 randomly displaced supercells, with Born charges found by perturbation theory with PBEsol+U, on the crystal as relaxed in that, with a U of 3.32 eV on Co and 6.2 eV on Ni.", "The forces are those of the ferrimagnetic state that was calculated, at 0 K. Heat that the spins carry is left out, and so is their scattering of phonons. That scattering would lower the lattice's part, above all where the spins are disordered. In our test at 300 K, MnF₂, MnO and MnTe, and NiO and Fe₂O₃ with a U, came out at 0.7 to 1.4 times their measured conductivities, but Cr₂O₃ at 3.4 times.", "The strongest bonds set the cubic forces' share, which says little of a loosely held atom.", "The carriers' medians are weighted by the heat that each mode carries, and that of the free path needn't be the product of the other two. These medians follow whichever modes still carry the heat, so more scattering can raise them.", "Branches are counted from the lowest at each wavevector.", "The phonons' mesh has 350 wavevectors, and a listed mode's share of the heat is that of all its equivalent wavevectors together. The modes nearest Γ also stand for the longer waves that the mesh misses, so their shares, and those of the lowest frequencies, depend on the mesh. The four-phonon rates are sampled at random, so the lifetime and share of a mode that is scattered mostly that way can be far off.", "Tunnelling between branches is in the conductivity, and is left out of the shares of the heat and of the medians.", "An element's sites are numbered in the order in which the structure lists them.", "The heat capacity and the diffusivity too are the vibrations' alone.", "Fr is taken as one isotope, and the defects that radioactive decay leaves in a real crystal, which lower its conductivity, are left out.", "Wavevectors q are in the reciprocal axes of the conventional cell.", "The vibrations are calculated without spin–orbit coupling, which can shift them with such heavy atoms.", "The remaining notes are on the crystal's structure and ground state.", "Nearly all the compounds of Fr from which the hull is built are copies of like elements' compounds, so a missing competing phase is likelier than usual.", "In our tests on five chlorides and bromides, the gap in r²SCAN with a U was up to 1.5 eV too narrow. We have tested no fluoride, whose gap may be several eV too narrow.", "r²SCAN+U can choose the wrong magnetic order, or give one to a crystal that really has none."], "caution": "Some of these results are doubtful; see the notes after them.", "structure": {"cell": {"a": 7.336, "b": 7.313, "c": 10.282}, "sites": [["Fr", "4e", 0, 0.25, 0.6295], ["Ni", "4a", 0, 0, 0], ["Co", "4c", 0.25, 0.25, 0.25], ["F", "4e", 0, 0.25, 0.3183], ["F", "4e", 0, 0.25, 0.9296], ["F", "16j", 0.1956, 0.0619, 0.1292]], "relaxed_in": "r²SCAN+U (U = 2.4 eV on Ni and 2.3 eV on Co)", "starting_structure": "a guess, made by putting other elements into another crystal's structure, with its cell estimated from like compounds, by learned potentials and a fit to DFT's volumes"}, "values": {"conductivity_W_per_m_K": 1.5, "conductivity_by_axis_W_per_m_K": {"a": 1.5, "b": 1.6, "c": 1.5}, "isotopically_pure_conductivity_W_per_m_K": 1.5, "conductivity_in_100_nm_grains_W_per_m_K": 1.4, "conductivity_by_axis_within_one_100_nm_grain_W_per_m_K": {"a": 1.4, "b": 1.5, "c": 1.4}, "frequency_below_which_heat_is_carried_in_100_nm_grains_cm-1": {"50%": 91, "90%": 312}, "percent_of_heat_by_the_lowest_three_branches_in_100_nm_grains": 24, "lattice_thermal_diffusivity_mm2_per_s": 0.66, "isochoric_heat_capacity_MJ_per_m3_K": 2.33, "heat_carriers": {"median_free_path_nm": 2.5, "median_speed_km_per_s": 1.7, "median_lifetime_ps": 1.3, "percent_of_heat_capacity_that_carries_half_the_heat": 6.8}, "frequency_below_which_heat_is_carried_cm-1": {"50%": 77, "90%": 298}, "percent_of_heat_by_frequency_cm-1": {"0 to 50": 36, "50 to 100": 23, "100 to 150": 11, "150 to 200": 7, "200 to 250": 7, "250 to 300": 6, "300 to 350": 4, "350 to 400": 2, "over 400": 4}, "percent_of_heat_by_branch": {"1": 9, "2": 12, "3": 10, "4": 1, "5": 0, "6": 2, "7 to 54": 66}, "modes_that_carry_the_most_heat": [{"branch": 3, "at": "q = (0, 1/7, 0)", "equivalent_wavevectors": 2, "frequency_cm-1": 27, "speed_km_per_s": 3.5, "lifetime_ps": 22, "percent_of_heat": 3.3}, {"branch": 3, "at": "q = (0, 0, 1/5)", "equivalent_wavevectors": 2, "frequency_cm-1": 26, "speed_km_per_s": 3.4, "lifetime_ps": 22, "percent_of_heat": 3.1}, {"branch": 1, "at": "q = (0, 1/7, 0)", "equivalent_wavevectors": 2, "frequency_cm-1": 13, "speed_km_per_s": 1.9, "lifetime_ps": 57, "percent_of_heat": 2.6}, {"branch": 2, "at": "q = (0, 1/7, 1/5)", "equivalent_wavevectors": 4, "frequency_cm-1": 21, "speed_km_per_s": 1.9, "lifetime_ps": 28, "percent_of_heat": 2.3}, {"branch": 1, "at": "q = (0, 0, 1/5)", "equivalent_wavevectors": 2, "frequency_cm-1": 14, "speed_km_per_s": 1.9, "lifetime_ps": 52, "percent_of_heat": 2.3}, {"branch": 2, "at": "q = (0, 0, 1/5)", "equivalent_wavevectors": 2, "frequency_cm-1": 15, "speed_km_per_s": 2.0, "lifetime_ps": 34, "percent_of_heat": 1.7}, {"branch": 3, "at": "q = (0, 1/7, 1/5)", "equivalent_wavevectors": 4, "frequency_cm-1": 33, "speed_km_per_s": 2.3, "lifetime_ps": 12, "percent_of_heat": 1.6}, {"branch": 2, "at": "q = (1/5, 0, 1/5)", "equivalent_wavevectors": 4, "frequency_cm-1": 23, "speed_km_per_s": 1.4, "lifetime_ps": 23, "percent_of_heat": 1.3}], "heat_capacity_weighted_anharmonic_linewidth_percent_of_frequency": 4.2, "cubic_forces_at_classical_thermal_displacements_percent_of_harmonic": 23, "four_phonon_percent_of_heat_carrying_phonons_scattering": 20, "tunnelling_percent_of_conductivity": 31}, "ground_state": {"method": "r²SCAN+U", "program": "dft", "energy_above_hull_meV_per_atom": 0, "magnetic_order": "ferrimagnetic"}, "notes_on_the_results": {"notes": ["The conductivity would be 21% higher without four-phonon scattering, and 1% lower in the relaxation-time approximation.", "Our own correction for the longest sound waves, which phono3py's mesh samples poorly, gives 6% of the conductivity.", "The grains' walls are taken to scatter every phonon. The conductivity in grains includes 0.48 W/(m K) of tunnelling, which was calculated again with the walls' scattering added to the modes' widths. The values by axis within one grain include tunnelling.", "Tunnelling isn't calculated again for the mean values without four-phonon scattering and with one isotope of each element, but is held at 0.48 W/(m K).", "By the fitted force constants, the lowest optical mode at Γ is 41 cm⁻¹, moving the atoms mostly along a, with 99% of its kinetic energy on Fr; and the lowest mode of the waves that double the cell, at q = (1/2, 1/2, 0), is 24 cm⁻¹, with 48% of its kinetic energy on F (29% on F3) and 37% on Fr. Under 40 cm⁻¹ the fit can be off by tens of cm⁻¹, and can hide a weak instability. A mode can be low because its atoms are heavy, so these shares needn't show which atom is held most loosely.", "At 300 K its phonons are strongly damped. Heat then also shifts their frequencies, which is left out, and can change the value by a third or more.", "In its harmonic spectrum, by frozen waves, a mode at Γ or on the zone's boundary is too soft, beside the calculation's noise, to be sure of its frequency or that it's real."], "on_the_method": {"known_error": "In our test of r²SCAN near 300 K on 7 crystals with such strongly damped phonons, it was typically a factor of 1.4 from the measured value, and mostly too low. None of those was a metal or a magnet, or held hydrogen."}}, "run_times": {"this_property": ["Drawing of randomly displaced supercells: 2 s on 4 vCPUs (AMD EPYC).", "r²SCAN+U single point, 59 runs (spin-polarised): from 2.6 min (54 atoms, 9 k-points) to 52 min (90 atoms, 12 k-points) on 16 vCPUs, summing to 17 h.", "r²SCAN+U single point, 23 runs (spin-polarised): from 18 min (90 atoms, 6 k-points) to 62 min (72 atoms, 12 k-points) on 32 vCPUs, summing to 12 h.", "r²SCAN+U single point, with its SCF unconverged, 22 runs (spin-polarised): from 14 min (72 atoms, 9 k-points) to 55 min (90 atoms, 2×2×2 k-mesh) on 16 vCPUs (Intel Xeon), summing to 12 h.", "PBEsol+U single point, 5 runs (18 atoms, spin-polarised): from 28 s (3×3×3 k-mesh, light settings) to 2.0 min (5×5×5 k-mesh) on 4 vCPUs (Intel Xeon), summing to 5.1 min.", "PBEsol+U search for the lowest filling of the orbitals, 2 runs (18 atoms, 2×2×2 k-mesh, spin-polarised, light settings): 22 s to 7.5 min each on 4 vCPUs (Intel Xeon).", "PBEsol+U relaxation (18 atoms, 45 k-points, spin-polarised, 4 steps): 49 s on 16 vCPUs (Intel Xeon).", "PBEsol+U single point with band energies, 2 runs (18 atoms, 5×5×5 k-mesh, spin-polarised): 20 s (bands at 55 k-points) and 38 s (bands at 14 k-points) on 16 vCPUs.", "PBEsol+U DFPT permittivity and Born charges with their ground state (18 atoms, 72 k-points, 192-point k-mesh for the field's response in a reduced basis, spin-polarised): 7.8 min on 16 vCPUs (Intel Xeon).", "phono3py and FourPhonon, phonon Boltzmann transport with three-phonon scattering and randomly sampled four-phonon processes, after a fit of force constants to given forces (18 atoms, 350 three-phonon q-points): 2.6 min on 16 vCPUs (AMD EPYC).", "Together these used 861 vCPU-hours."]}}